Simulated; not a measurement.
{"formula": "LaRh2GaSb", "space_group": "P4/nmm", "property": "optical response and colour of a metal", "method": {"name": "r²SCAN", "program": "dft", "known_error": "In our tests on 21 metals, its reflectance near 633 nm missed the measured one by 4 percentage points in the median, but by 19 to 28 in copper, TiN and AuAl₂, and in an earlier test by 38 in VN."}, "notes": ["The spectrum is that of independent particles, without local fields or spin–orbit coupling. The free electrons' damping isn't calculated, but taken as 0.1 eV. The transitions between bands are smeared by 0.1 eV, and their lifetimes, which would smooth peaks and dips, are left out.", "A reflectance is a flat surface's at normal incidence, and the colour is that of its mirror reflection in daylight. They and ε are means over polarisations. The film is free-standing and has that mean ε, and the sunlight is AM1.5G. The sphere is far smaller than the wavelength, and a value for a range is a mean over photon energy.", "r²SCAN misplaces the f levels of La, so the transitions from or to them are unreliable.", "The lowest plasmon is taken as the first energy at which ε₁ rises through zero with an ε₂ under 2, or under 5 if that zero is sharp. The strongest peak of energy loss can lie far higher. Over 8 eV ε₁ often grazes zero, so the plasmon can be many eV wide, and another zero could have counted. Its energy hasn't been tested against measurement."], "values": {"unscreened_plasma_energy_of_free_electrons_eV": 3.45, "least_unscreened_plasma_energy_over_polarisations_eV": 2.82, "polarisation_of_plasmon_and_onset": "across c", "lowest_plasmon_eV": 13.53, "interband_onset_eV": null, "reflectance_percent": {"450 nm": 47, "550 nm": 50, "633 nm": 47, "650 nm": 48}, "permittivity_at_633_nm": {"ε1": 2.1, "ε2": 16}, "interband_ε2": {"0.5 eV": 69, "0.75 eV": 32, "1 eV": 21, "1.25 eV": 21, "1.5 eV": 15, "2 eV": 15, "3 eV": 9.9, "5 eV": 7.1}, "colour_CIELAB": {"L*": 75, "a*": -2, "b*": 2, "C*": 3}, "sunlight_absorbed_by_an_opaque_piece_percent": 46, "daylight_through_a_10_nm_film_percent": 28, "width_of_hyperbolic_range_eV": 0.0, "absorption_of_a_small_sphere_in_water_um2_per_um3": {"400 to 700 nm": 19, "700 to 1350 nm": 7.5}, "mean_interband_ε2_from_800_to_2500_nm": 28}, "structure": {"origin_choice": 2, "cell": {"a": 4.374, "c": 10.574}, "sites": [["La", "2c", 0.25, 0.25, 0.2608], ["Rh", "2a", 0.75, 0.25, 0], ["Rh", "2c", 0.25, 0.25, 0.6158], ["Ga", "2b", 0.75, 0.25, 0.5], ["Sb", "2c", 0.25, 0.25, 0.8608]], "relaxed_in": "r²SCAN", "starting_structure": "a calculated one from the Open Quantum Materials Database"}, "ground_state": {"method": "r²SCAN", "program": "dft", "energy_above_hull_meV_per_atom": 50, "magnetic_order": "none"}, "notes_on_the_results": {"notes": ["The free electrons' plasma energy is 3.45 eV (3.7 across c and 2.8 along c). The plasmon is given for light polarised across c, where the crystal conducts best. That polarisation's ε₁ first rises through zero at 1.52 eV, but with an ε₂ of 15 that is too damped to count as a plasmon. The lowest zero that is sharp, or has little loss, is the plasmon at 13.53 eV.", "For light polarised across c, the ε₂ of the transitions between bands is already over 1 at 0.3 eV, the lowest energy that is looked at, so no onset is given. A clear window, in which it stays under 1 just above the plasmon, is looked for only where the plasmon lies under 5 eV.", "At 633 nm, depending on the polarisation, it reflects 48% across c and 46% along c, a contrast of 2 points.", "The absorption of a small sphere of it in water has no strong, clear peak between 0.5 and 5 eV, but rises to 58 μm² per μm³ by 5 eV. The sphere's plasmon needs ε₁ near −3.5 and a small ε₂.", "From 7.09 eV to 7.54 eV, ε₁ is negative for one polarisation and positive for another, and that is the widest of several such stretches. But to count as hyperbolic it has to be larger in size than ε₂ in both, and no such range is 0.05 eV wide. Within that stretch it comes nearest at 7.24 eV, where ε is 0.38 + 6.4i across c and −2.0 + 6.3i along c."]}, "run_times": {"this_property": ["r²SCAN single point with independent-particle optics (10 atoms, 294 k-points, 147-point k-mesh for the optics, 179 bands, k·p interpolation between the k-points): 1.9 min on 4 vCPUs (AMD EPYC)."]}}